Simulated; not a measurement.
{"formula": "Cr3RuN", "space_group": "Pm-3m", "property": "electric field gradients and quadrupole couplings", "method": {"name": "r²SCAN", "program": "dft", "known_error": "In our tests on 74 crystals, none a known magnet or with a U, 83 quadrupole couplings lay typically 10% from the measured ones, but small ones can be far off, and in four salts with nearly degenerate d orbitals Fe's Mössbauer splittings were mostly 1.6 to 3 times too large."}, "notes": ["The gradients are for atoms at rest. Vzz is the tensor's principal value of largest size. A coupling is the size of eQVzz/h, for the isotope's tabulated quadrupole moment Q (Stone, IAEA, INDC(NDS)-0833, 2021).", "The gradients are those of the magnetic state, whose order, uneven filling of the orbitals or slight distortion can give a site a gradient or an asymmetry that the structure's symmetry forbids. Where it makes a site's atoms differ, the largest is given. An NQR line leaves out the hyperfine field of that order, which would split it.", "The remaining notes are on the crystal's structure and ground state.", "r²SCAN can give a metal moments that are too large, or that the real one lacks, and can choose the wrong order.", "r²SCAN puts the magnetic metals Cr, Fe and Co too low in energy beside many of their compounds, so this crystal's energy above the hull may be too high."], "caution": "Some of these results are doubtful; see the notes after them.", "structure": {"cell": {"a": 3.892}, "sites": [["Cr", "3c", 0, 0.5, 0.5], ["Ru", "1a", 0, 0, 0], ["N", "1b", 0.5, 0.5, 0.5]], "relaxed_in": "r²SCAN", "starting_structure": "a calculated one from the Alexandria database"}, "values": {"sites": {"Cr": {"Vzz_1e21_V_per_m2": -4.42, "asymmetry": 0.2, "Vzz_axis": "towards a neighbouring N", "isotope": "53Cr", "quadrupole_coupling_size_MHz": 16.0, "highest_NQR_line_MHz": 8.07}, "Ru": {"Vzz_1e21_V_per_m2": -0.78, "asymmetry": 0.0, "isotope": "101Ru", "quadrupole_coupling_size_MHz": 8.7, "highest_NQR_line_MHz": 2.61}, "N": {"Vzz_1e21_V_per_m2": -0.21, "asymmetry": 0.0, "isotope": "14N", "quadrupole_coupling_size_MHz": 0.104, "highest_NQR_line_MHz": 0.078}}}, "ground_state": {"method": "r²SCAN", "program": "dft", "energy_above_hull_meV_per_atom": 192, "magnetic_order": "antiferromagnetic"}, "notes_on_the_results": {"notes": ["By Löwdin's projections, Cr's d orbitals hold 4.94 electrons, and dxy + dx²−y² − (dxz + dyz)/2 − dz² is +0.17, with z along the axis of Vzz. These counts move charge from anions to cations, so they compare only between sites with like neighbours, and to about 0.03 electron. A positive imbalance makes Vzz more positive, but uneven p orbitals, which aren't counted, often outweigh it.", "At Ru and N, a coarser mesh of k-points may change the gradient by up to a quarter, or by 0.04 × 10²¹ V/m² where it is small.", "The remaining notes are on the crystal's structure and ground state.", "In its magnetic order, a distortion strains the crystal by up to 1.1%, which is averaged out in the structure that is given."]}, "run_times": {"this_property": ["r²SCAN single point with electric field gradients, 2 runs (10 atoms, spin-polarised): 31 s (12×12×12 k-mesh) and 32 s (15×15×15 k-mesh) on 16 vCPUs (AMD EPYC).", "r²SCAN single point (10 atoms, 9×9×9 k-mesh, spin-polarised): 15 s on 16 vCPUs (AMD EPYC).", "Together these used 21 vCPU-minutes."]}}